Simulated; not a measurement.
{"series": "Guests making the same hops into vacancies of amorphous Ni₅₅W₄₅, in which only the guest changes", "guest": "Li", "host": "amorphous Ni₅₅W₄₅", "what": "One Li atom on a site of Ni or W, hopping into a vacancy of that site's element beside it. A real glass needn't diffuse by vacancies, which can close up, above all when it's warm.", "method": "Plane-wave PAW DFT in our DFT code, in neutral cells at the host's own lattice, with a Gaussian smearing of 0.1 eV and no vibrational terms. r²SCAN relaxed the atoms to about 0.025 eV/Å, and ran climbing-image elastic bands to 0.06, at the one k-point (¼, ¼, ¼) and without the program's default test that a top has only one unstable direction. Its energies are single points with a search for lower electronic states, on a shifted 2×2×2 mesh, with a smooth cutoff centred on 510 eV, and are extrapolated to no smearing. PBEsol and RPBE have the same structures, scaled to the host's volume in that functional, with no relaxation or search of their own, so a very low barrier can come out negative. They start from r²SCAN's state, or for a foreign guest from V to Ni afresh, with a moment on it.", "search": "The learned potential PET-MAD-S 1.6 tried 24 random vacancies, each with up to three of its nearest like atoms. 18 stayed open at both ends of a hop with a barrier, and each took its easiest such hop. r²SCAN ran 12 of them for the host's own atom, and these are among those that it confirmed. So they aren't a fair sample of all its sites, and probably favour that atom over a guest. A guest starts from that atom's band. The potential also relaxed three bowed paths for it, and r²SCAN ran the lowest that went another way, if that was about as low. Other neighbours' hops, and the vacancy's way back round the guest, weren't tried.", "definitions": "The substitution energy is that of exchanging a host atom for the guest, with both elements as reservoirs. It and the binding count from any lower state to which the host relaxed once its atom was put back (host_settled_by_eV). A vacancy's formation energy is against its own element too. The binding is positive where the guest makes the vacancy cheaper to form. The barrier is the path's top over its start. The activation over the host's own atom is the guest's barrier, less that atom's on the same hop and less the binding. An element's reference is its crystal, relaxed in each functional: body-centred cubic Li; face-centred cubic Ni (μB an atom: 0.7 in r²SCAN, 0.6 in PBEsol, 0.7 in RPBE); body-centred cubic W. A rate is (kT/h) exp(−barrier/kT), with that prefactor assumed, for a guest that is already at the start. It ignores the hop back, and so is no rate of diffusion. Neighbours lie within 0.45 Å of the sum of the two covalent radii. Charges and volumes are Bader's, and are null where the program warned of unstable basins at or beside the guest, and for Be, whose charges proved erratic. Moments are Hirshfeld's, and in a host that is otherwise no magnet a small one on the cell alone may be an artefact. atoms_near lists those within 3.6 Å of the guest, by their x, y and z from it in Å. band is at the one k-point, and gives each image's distance of the guest from its start in Å, and its energy in eV. Of the other bands, an unfinished one was usually stopped as too high, so its top is no saddle, and one to no well ends under 0.05 eV below its top. band's_warnings are the program's own codes. estimated_change_at_a_relaxed_volume_eV comes from the pressures and the bulk modulus, and isn't included in any value.", "lab_check": "This missed its check. In 14 cases in glasses of metals alone, changes between guests in the main method's mean activation over the host's own atom were set against those in measured activation energies of diffusion (Hahn et al., 1987; Dörner and Mehrer, 1991; Sharma et al., 1994; Faupel et al., 2003). They were off by a mean of 0.28 eV, or 99% of their measured size, and 3 of the 6 over 0.3 eV had the right sign. No barrier, binding, substitution energy or vacancy's energy was checked by itself.", "known_errors": "Sites differ, and one guest's barriers in one host scatter by a median 60% of their mean. A missed path leaves a barrier too high. Twice as many bowed paths from another seed moved 48 barriers by a mean of 0.000 eV (0.0% of their mean size). Going from the one k-point to the mesh moved 1309 barriers of voids and vacancies by a mean of 0.05 eV (5% of their mean size), and a 3×3×3 mesh then moved 16 voids' barriers by a mean of 0.02 eV (1% of their mean size). VASP's r²SCAN, on the same structures, differed from 23 barriers by a mean of 0.005 eV (0.5% of their mean size). The test of a top's order left 13 voids' barriers unchanged, 12 of them in metallic glasses. Three more, in trial cells of nitrides, gave no comparison, as the repeat found a lower start. No larger cell was tried.", "the_host": {"cells": "3 periodic cells with no surface, chosen from four or five for a low energy and no strong Bragg peak, though so small a cell can be partly ordered or demixed. Learned potentials quenched them from the melt (NEP89, under 1 GPa, at about 2 and 30 K/ps; PET-MAD-S 1.6 at about 60 K/ps). The learned PET-MAD-S 1.6 annealed each briefly and kept whichever of 520 or more local disturbances, swaps of unlike atoms among them, lowered it, and r²SCAN relaxed it to about zero stress. Such a glass can still settle further, and a deposited film can be more porous, less pure or crystalline.", "atoms_in_a_cell": {"Ni": 55, "W": 45}, "in_r²SCAN_without_spin": {"density_g_cm3": 14.75, "one_cell's_rough_bulk_modulus_GPa": 280, "states_at_the_Fermi_level_per_eV_and_atom": 0.85, "mean_Bader_charges_e": {"Ni": -0.38, "W": 0.46}}}, "over_the_hops": {"on_Ni_sites": {"substitution_energy_eV": {"count": 3, "mean": {"r²SCAN": 0.86, "PBEsol": 0.93, "RPBE": 0.81}, "r²SCAN's_range": [0.54, 1.06], "r²SCAN's_standard_error": 0.16, "methods'_agreement_beyond_0.05_eV": {"on_each_member's_sign": {"agree": 3, "disagree": 0}, "on_each_pair's_order": {"agree": 3, "disagree": 0}}}, "binding_to_the_vacancy_eV": {"count": 1, "mean": {"r²SCAN": -0.36, "PBEsol": -0.36, "RPBE": -0.34}, "methods'_agreement_beyond_0.05_eV": {"on_each_member's_sign": {"agree": 1, "disagree": 0}}}, "barrier_eV": null, "activation_over_the_host's_own_atom_eV": null}, "on_W_sites": {"substitution_energy_eV": {"count": 1, "mean": {"r²SCAN": 1.02, "PBEsol": 1.02, "RPBE": 0.91}, "methods'_agreement_beyond_0.05_eV": {"on_each_member's_sign": {"agree": 1, "disagree": 0}}}, "binding_to_the_vacancy_eV": {"count": 1, "mean": {"r²SCAN": 0.08, "PBEsol": 0.01, "RPBE": 0.11}, "methods'_agreement_beyond_0.05_eV": {"on_each_member's_sign": {"agree": 0, "disagree": 0, "too_close_to_tell": 1}}}, "barrier_eV": {"count": 1, "mean": {"r²SCAN": 0.16, "PBEsol": 0.19, "RPBE": 0.19}, "methods'_agreement_beyond_0.05_eV": {"on_each_member's_sign": {"agree": 1, "disagree": 0}}}, "activation_over_the_host's_own_atom_eV": {"count": 1, "mean": {"r²SCAN": -0.88, "PBEsol": -0.75, "RPBE": -0.82}, "methods'_agreement_beyond_0.05_eV": {"on_each_member's_sign": {"agree": 1, "disagree": 0}}}}}, "hops": [{"hop": 1, "cell": 2, "between_sites_of": "Ni", "no_barrier": "From both sites the guest relaxed to within 1 Å of one place, so it makes no hop between them.", "no_binding": "The guest's places with and without the vacancy are 2.1 Å apart, so the difference between two sites would count as binding.", "doubts": ["At the start, the guest lies over 1 Å from its place in the hop of the host's own atom."], "substitution_energy_eV": {"r²SCAN": 1.06, "PBEsol": 1.1, "RPBE": 0.99}, "barrier_of_the_host's_own_atom_eV": {"r²SCAN": 0.3, "PBEsol": 0.24, "RPBE": 0.23}, "vacancy's_formation_energy_with_no_guest_eV": {"r²SCAN": 2.0, "PBEsol": 2.16, "RPBE": 1.98}, "in_r²SCAN": {"with_no_vacancy": {"distance_from_the_site_Å": 0.2, "neighbours": {"Ni": {"count": 5, "shortest_Å": 2.3, "mean_Å": 2.47}, "W": {"count": 7, "shortest_Å": 2.54, "mean_Å": 2.75}}, "charge_e": 0.81, "volume_Å³": 2.6, "moment_μB": 0.0}, "at_the_start": {"neighbours": {"Ni": {"count": 5, "shortest_Å": 2.44, "mean_Å": 2.6}, "W": {"count": 7, "shortest_Å": 2.68, "mean_Å": 2.85}}, "charge_e": 0.83, "volume_Å³": 3.0, "moment_μB": 0.0, "atoms_near": "Ni -1.78 0.24 -1.66; Ni 1.46 -1.35 -1.44; Ni 0.86 2.06 1.16; W 0.36 -0.48 2.61; W -0.84 -2.15 -1.42; Ni -1.56 -1.81 1.28; W -1.36 2.40 -0.13; W 2.50 1.09 -0.47; Ni -1.25 1.38 2.15; W -2.84 0.27 0.51; W 2.67 -1.17 0.73; W 0.68 -2.96 0.82; Ni 1.77 0.32 -2.99"}}}, {"hop": 2, "cell": 2, "between_sites_of": "W", "barrier_eV": {"r²SCAN": 0.16, "PBEsol": 0.19, "RPBE": 0.19}, "end_over_start_eV": {"r²SCAN": 0.07, "PBEsol": 0.08, "RPBE": 0.09}, "substitution_energy_eV": {"r²SCAN": 1.02, "PBEsol": 1.02, "RPBE": 0.91}, "binding_to_the_vacancy_eV": {"r²SCAN": 0.08, "PBEsol": 0.01, "RPBE": 0.11}, "activation_over_the_host's_own_atom_eV": {"r²SCAN": -0.88, "PBEsol": -0.75, "RPBE": -0.82}, "barrier_of_the_host's_own_atom_eV": {"r²SCAN": 0.96, "PBEsol": 0.93, "RPBE": 0.91}, "vacancy's_formation_energy_with_no_guest_eV": {"r²SCAN": 1.84, "PBEsol": 1.93, "RPBE": 1.64}, "log10_of_the_hop's_rate_per_s": {"100 °C": {"r²SCAN": 10.7, "PBEsol": 10.3, "RPBE": 10.3, "spread": 0.4}, "400 °C": {"r²SCAN": 12.0, "PBEsol": 11.7, "RPBE": 11.7, "spread": 0.3}}, "in_r²SCAN": {"with_no_vacancy": {"distance_from_the_site_Å": 0.2, "neighbours": {"Ni": {"count": 3, "shortest_Å": 2.39, "mean_Å": 2.47}, "W": {"count": 8, "shortest_Å": 2.67, "mean_Å": 2.84}}, "charge_e": 0.83, "volume_Å³": 2.9, "moment_μB": 0.0}, "at_the_start": {"neighbours": {"Ni": {"count": 4, "shortest_Å": 2.39, "mean_Å": 2.57}, "W": {"count": 8, "shortest_Å": 2.74, "mean_Å": 2.99}}, "charge_e": 0.84, "volume_Å³": 3.1, "moment_μB": 0.0, "atoms_near": "Ni -1.53 -1.83 -0.22; Ni 0.09 2.50 0.24; Ni 1.69 -1.02 1.82; Ni 0.76 1.61 -2.05; W 2.43 1.26 0.07; W 0.29 -1.78 -2.11; W -2.21 0.08 1.79; W 0.13 1.27 2.60; W -0.49 -1.80 2.40; Ni -1.51 0.99 -2.48; W -3.06 0.12 -0.68; W 0.61 -3.11 0.23; Ni 2.44 -0.22 -2.04; W 2.76 -1.86 -0.30"}, "at_the_top": {"neighbours": {"Ni": {"count": 4, "shortest_Å": 2.43, "mean_Å": 2.55}, "W": {"count": 6, "shortest_Å": 2.72, "mean_Å": 2.98}}, "charge_e": 0.85, "volume_Å³": 3.3, "moment_μB": 0.0, "atoms_near": "Ni 1.45 0.62 -1.85; Ni 1.40 1.98 0.28; Ni -0.90 0.05 -2.42; W -2.51 -0.89 -0.53; Ni -0.78 -2.62 -0.06; W -1.69 -0.99 2.01; W 0.94 0.16 2.65; W 2.95 0.03 0.43; Ni -2.58 1.44 -1.24; W -0.17 2.48 -2.06; Ni -2.95 1.11 1.12; W 0.98 -2.57 -1.91; Ni -1.31 1.32 2.88; Ni -1.55 3.19 0.04"}, "moving_most_across_the_top": "the guest", "at_the_end": {"neighbours": {"Ni": {"count": 8, "shortest_Å": 2.34, "mean_Å": 2.69}, "W": {"count": 4, "shortest_Å": 2.74, "mean_Å": 2.81}}, "charge_e": 0.84, "volume_Å³": 3.1, "moment_μB": 0.0}, "jump_Å": 2.16, "neighbours_left_behind": 7, "other_atoms_that_moved_over_1_Å": [], "band": [[0.0, 0.0], [0.2, 0.02], [0.4, 0.07], [0.8, 0.13], [1.2, 0.19], [1.6, 0.16], [2.2, 0.09]], "moved_with_spin": false, "rise_in_the_cell's_pressure_from_start_to_top_GPa": 0.43, "estimated_change_at_a_relaxed_volume_eV": {"barrier": 0.02}}}, {"hop": 3, "cell": 3, "between_sites_of": "Ni", "no_barrier": "From both sites the guest relaxed to within 1 Å of one place, so it makes no hop between them.", "substitution_energy_eV": {"r²SCAN": 0.54, "PBEsol": 0.63, "RPBE": 0.52}, "binding_to_the_vacancy_eV": {"r²SCAN": -0.36, "PBEsol": -0.36, "RPBE": -0.34}, "barrier_of_the_host's_own_atom_eV": {"r²SCAN": 1.86, "PBEsol": 1.93, "RPBE": 1.76}, "vacancy's_formation_energy_with_no_guest_eV": {"r²SCAN": 0.44, "PBEsol": 0.55, "RPBE": 0.38}, "in_r²SCAN": {"with_no_vacancy": {"distance_from_the_site_Å": 0.1, "neighbours": {"Ni": {"count": 6, "shortest_Å": 2.38, "mean_Å": 2.53}, "W": {"count": 7, "shortest_Å": 2.68, "mean_Å": 2.88}}, "charge_e": 0.83, "volume_Å³": 2.8, "moment_μB": 0.0}, "at_the_start": {"neighbours": {"Ni": {"count": 5, "shortest_Å": 2.34, "mean_Å": 2.54}, "W": {"count": 7, "shortest_Å": 2.55, "mean_Å": 2.77}}, "charge_e": 0.82, "volume_Å³": 2.7, "moment_μB": 0.0, "atoms_near": "Ni -1.81 0.83 -1.22; Ni 1.21 -1.58 -1.47; Ni 2.30 0.43 -0.81; Ni 0.33 0.60 -2.40; W 1.80 0.87 1.58; W -2.15 -1.44 0.38; W 0.69 -2.54 0.75; W -2.20 0.87 1.47; W 0.82 2.47 -1.05; Ni -0.48 2.71 0.95; W -0.27 -1.12 2.70; W -1.20 -1.78 -2.04; Ni -0.31 1.39 2.93"}}}, {"hop": 4, "cell": 3, "between_sites_of": "Ni", "no_barrier": "From both sites the guest relaxed to within 1 Å of one place, so it makes no hop between them.", "no_binding": "The guest's places with and without the vacancy are 1.9 Å apart, so the difference between two sites would count as binding.", "doubts": ["At the start, the guest lies over 1 Å from its place in the hop of the host's own atom."], "substitution_energy_eV": {"r²SCAN": 0.99, "PBEsol": 1.04, "RPBE": 0.92}, "barrier_of_the_host's_own_atom_eV": {"r²SCAN": 0.22, "PBEsol": 0.19, "RPBE": 0.18}, "vacancy's_formation_energy_with_no_guest_eV": {"r²SCAN": 1.72, "PBEsol": 1.87, "RPBE": 1.65}, "in_r²SCAN": {"with_no_vacancy": {"distance_from_the_site_Å": 0.2, "neighbours": {"Ni": {"count": 7, "shortest_Å": 2.23, "mean_Å": 2.51}, "W": {"count": 4, "shortest_Å": 2.44, "mean_Å": 2.57}}, "charge_e": 0.8, "volume_Å³": 2.6, "moment_μB": 0.0}, "at_the_start": {"neighbours": {"Ni": {"count": 4, "shortest_Å": 2.26, "mean_Å": 2.45}, "W": {"count": 7, "shortest_Å": 2.61, "mean_Å": 2.8}}, "charge_e": 0.82, "volume_Å³": 2.7, "moment_μB": 0.0, "atoms_near": "Ni -1.10 1.95 0.34; Ni 0.21 -2.16 0.89; Ni -0.42 -1.89 -1.44; W 2.21 -1.29 -0.50; W -1.22 -0.10 2.34; W -1.77 0.26 -2.06; Ni 1.63 -0.80 2.08; W 1.01 -0.17 -2.57; W 1.41 2.30 -0.69; W 0.87 1.71 2.04; W -2.09 -2.42 0.62; Ni 2.98 0.82 1.05; Ni -3.32 1.11 -0.22"}}}], "run_times": ["r²SCAN relaxations and elastic bands in our DFT code, for a hop into a vacancy, 4 runs (99 atoms): 25 to 39 s each on one H200.", "searches for lower electronic states, and single points in r²SCAN, PBEsol and RPBE, in our DFT code, 6 runs (99 to 100 atoms): 46 to 142 s each on one H200.", "a search for paths on the learned potential PET-MAD-S 1.6, 4 runs (99 atoms): 46 to 197 s each on 4 vCPUs (AMD EPYC, Intel Xeon).", "r²SCAN relaxations and elastic bands in our DFT code, for a hop into a vacancy, 4 runs (99 atoms): 15 to 31 s each on one H100.", "searches for lower electronic states, and single points in r²SCAN, PBEsol and RPBE, in our DFT code, 9 runs (99 to 100 atoms): 40 to 130 s each on one H100.", "r²SCAN relaxations in our DFT code, of a guest on the host's site, 4 runs (100 atoms): 127 to 234 s each on 8 vCPUs (AMD EPYC 9755).", "r²SCAN relaxation of an element's crystal in our DFT code, 3 runs (1 atoms): 7 to 9 s each on 8 vCPUs (AMD EPYC).", "PBEsol relaxation of an element's crystal in our DFT code, 3 runs (1 atoms): 7 s each on 8 vCPUs (AMD EPYC).", "RPBE relaxation of an element's crystal in our DFT code, 3 runs (1 atoms): 6 to 8 s each on 8 vCPUs (AMD EPYC)."]}